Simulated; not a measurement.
{"formula": "CsTlNpTe3", "space_group": "P2_1/m", "property": "altermagnetism and spin splitting", "method": {"name": "r²SCAN+rVV10", "program": "dft", "known_error": "Its classing of a given order agreed with a second analysis for all 137 antiferromagnets in our tests, so it is as sure as the calculated order and structure."}, "notes": ["These values belong to the calculated collinear order, which may well not be the real one, and another order would have others.", "The values leave out spin–orbit coupling.", "The remaining notes are on the crystal's structure and ground state.", "A partly filled 5f shell has several states in r²SCAN, and a calculation can end in one that is up to 0.1 eV per atom above the lowest, with another gap and another ranking of the magnetic orders. In our tests, r²SCAN's volumes for metals with moments on uranium, plutonium or americium ran from 6% too small to 15% too large.", "The moments on neptunium are the spins alone, without the orbital moment, which opposes the spin and is usually as large or larger. The real moments on neptunium, and their order, may be quite different, and in many such metals they vanish.", "DFT can miss strong correlation in the 5f bands of neptunium, so the real states at the Fermi level may be quite different.", "r²SCAN+rVV10 can give a metal moments that are too large, or that the real one lacks, and can choose the wrong order."], "caution": "The crystal's structure or ground state is in some doubt; see the notes after the results.", "structure": {"cell": {"a": 10.443, "b": 4.419, "c": 10.671, "beta": 105.31}, "sites": [["Cs", "2e", 0.1826, 0.25, 0.2222], ["Tl", "2e", 0.1166, 0.25, 0.551], ["Np", "2e", 0.6511, 0.25, 0.159], ["Te", "2e", 0.1377, 0.25, 0.8423], ["Te", "2e", 0.5582, 0.25, 0.8558], ["Te", "2e", 0.6794, 0.25, 0.4532]], "relaxed_in": "r²SCAN+rVV10", "starting_structure": "a calculated one from the Alexandria database"}, "values": {"is_altermagnet": false, "largest_spin_moment_within_a_sphere_μB": 3.6}, "ground_state": {"method": "r²SCAN+rVV10", "program": "dft", "energy_above_hull_meV_per_atom": 43, "magnetic_order": "antiferromagnetic", "kind_of_order_is_decided_in_this_method": false}, "notes_on_the_results": {"notes": ["In the calculated order, spins are parallel out to 8.94 Å, and opposed in all of the Np–Np pairs at 9.09 Å and in all at 9.11 Å. The real crystal's pattern can be another.", "It isn't an altermagnet, since a translation takes one spin's atoms to the other's, which makes the two spins' bands the same at every k-point. None of the orders that were searched is one.", "The remaining notes are on the crystal's structure and ground state.", "The magnetic order is undecided, since the lowest states are too close to rank with confidence.", "Spin–orbit coupling takes the ground state's density of states at the Fermi level from 0.25 to 0.45 per eV per atom."]}}